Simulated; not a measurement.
{"material": "amorphous Zr₆₅Ni₁₉Ir₉W₇", "family": "amorphous metals", "design": {"base": "Zr", "second": "W", "second_percent": 7, "third": "Ir", "third_percent": 9, "fourth": "Ni", "fourth_percent": 19}, "nominal_atomic_percent": {"Ir": 9.0, "Ni": 19.0, "W": 7.0, "Zr": 65.0}, "method": "One cell of this glass, which learned potentials quenched from the melt and DFT then relaxed. One cell's values scatter about the glass's. So fast a quench leaves more disorder than a real glass has, and the composition may really crystallise or unmix. VASP then calculated the cells in r²SCAN at one k-point, without spin. A cell counts as relaxed if no force is over 0.15 eV/Å. For the moduli, our DFT code relaxed the atoms of this cell further, to a tolerance of 0.01 eV/Å, in r²SCAN at one k-point, at VASP's volume and with spin treated as in VASP. Atoms moved by up to 0.17 Å, so the moduli are of a slightly different structure from the other values'. Our DFT code then relaxed the atoms again under each of six strains, at ±1%. A cell gives no moduli if an atom then moves by over 0.15 Å. One k-point is coarse for a metal, so a finer mesh could move the moduli either way. The moduli are Voigt's averages, an upper bound. Neighbours are counted within the mean of their solid-angle shells, and their means are over the atoms. The mean bond length averages each kind of bond's median. The formation energy is from the elements' crystals and molecules, whose runs had their own cutoff and k-meshes, with no correction.", "check_against_measurements": {"summary": "Against measurements on amorphous metals, this method's mean error, and its root-mean-square error in a change, were: density 3% high and 9% (31 cases); Young's modulus 9% low and 17% (58 cases, and 2 with no value). Over amorphous materials of all sorts, they were 1% high and 2% for 50 bond lengths, and 1% high and 13% for 53 coordination numbers. No formation energy or thermal conductivity was compared. Magnetisations were compared almost only for alloys rich in Fe, Co and Ni. The spins start parallel, so a dilute alloy can keep a moment here and really be no ferromagnet, as Co₄₅Y₅₅ did, with 0.12 T. Moduli for which DFT relaxed the atoms under strain, as here, weren't compared with measurements. In those that were, a learned potential proposed how the atoms shift, which relaxes them less fully, and so gives stiffer values. So this record's method is probably further below measured moduli, on average, than that comparison shows.", "properties": {"density": {"bar": "missed, with an error in a change of 9%, against a bar of 5.5% and 80% for predicting no change", "least_change_taken_as_resolved": "10%"}, "Young's modulus": {"bar": "unchecked", "least_change_taken_as_resolved": "22%"}}}, "atoms_in_the_cell": {"Ir": 10, "Ni": 19, "W": 7, "Zr": 66}, "density_g_per_cm3": 8.732, "youngs_modulus_gpa": 70.613, "mean_coordination": 12.353, "mean_bond_length_angstrom": 3.023, "formation_energy_ev_per_atom": -0.239, "bulk_modulus_gpa": 124.056, "shear_modulus_gpa": 25.127, "failures": [], "structure_from_the_learned_potential": {"cubic_cell_side_angstrom": 12.551, "positions_angstrom": {"Ir": [[11.344, 8.296, 1.49], [5.865, 10.02, 6.711], [1.978, 9.453, 3.99], [2.322, 9.425, 8.292], [6.789, 8.715, 1.355], [0.112, 11.972, 10.932], [10.788, 7.341, 5.533], [9.635, 9.201, 8.997], [2.349, 1.529, 11.075], [2.657, 6.456, 11.74]], "Ni": [[10.32, 12.498, 5.637], [6.037, 2.322, 0.58], [3.811, 7.843, 9.752], [3.556, 1.946, 3.862], [1.183, 2.116, 2.845], [10.751, 0.125, 0.524], [5.344, 1.919, 5.474], [12.094, 4.104, 3.491], [8.157, 3.359, 2.062], [1.922, 4.103, 7.772], [2.183, 6.056, 6.289], [6.334, 4.629, 0.617], [8.59, 4.075, 9.275], [12.122, 0.011, 2.691], [9.577, 5.55, 7.254], [5.939, 6.119, 4.85], [11.622, 3.979, 12.151], [6.975, 11.831, 10.526], [2.699, 5.686, 2.176]], "W": [[8.654, 7.261, 0.304], [7.046, 11.062, 2.708], [11.147, 7.332, 8.133], [6.234, 2.877, 7.908], [6.296, 3.678, 10.376], [9.295, 2.389, 4.195], [6.474, 8.094, 8.959]], "Zr": [[11.908, 9.945, 3.671], [0.437, 11.614, 6.195], [1.927, 12.131, 3.364], [1.713, 9.06, 10.955], [11.998, 1.828, 4.866], [0.354, 2.062, 8.094], [7.831, 10.905, 8.256], [4.507, 8.847, 12.081], [1.697, 8.069, 1.419], [4.845, 4.033, 2.917], [3.593, 2.501, 8.914], [7.628, 9.313, 11.137], [10.646, 0.008, 8.148], [7.198, 3.836, 5.202], [4.018, 9.993, 2.249], [4.786, 6.853, 1.515], [8.892, 6.639, 9.901], [3.958, 3.986, 12.176], [9.729, 2.926, 7.118], [12.32, 4.994, 6.477], [5.066, 11.894, 4.379], [6.025, 8.58, 4.155], [10.758, 8.705, 11.431], [8.148, 7.79, 6.542], [0.051, 6.696, 3.65], [6.189, 6.38, 11.293], [6.832, 5.51, 7.859], [8.741, 4.153, 12.046], [0.693, 1.163, 0.516], [2.223, 12.148, 8.983], [5.154, 1.102, 10.941], [4.274, 4.345, 6.257], [8.017, 10.579, 5.061], [2.921, 11.553, 12.12], [2.653, 1.279, 6.125], [10.538, 9.89, 6.448], [9.872, 5.053, 4.533], [3.318, 7.03, 4.239], [12.334, 10.07, 8.944], [4.777, 10.344, 9.464], [10.971, 1.889, 10.845], [1.269, 3.84, 10.546], [11.25, 4.611, 9.3], [0.834, 8.347, 6.268], [8.266, 1.01, 0.23], [5.304, 0.182, 7.646], [7.826, 0.835, 6.02], [4.097, 5.367, 9.31], [9.262, 8.172, 3.393], [5.929, 11.582, 0.406], [3.302, 10.539, 6.152], [9.638, 12.468, 3.148], [4.471, 7.687, 7.108], [8.085, 1.424, 9.509], [10.766, 2.571, 1.746], [7.491, 5.818, 2.515], [9.867, 11.554, 10.839], [9.235, 10.293, 1.082], [1.023, 4.243, 1.235], [3.785, 1.234, 1.46], [6.695, 1.459, 3.033], [10.551, 5.73, 1.52], [12.512, 10.686, 0.712], [1.944, 4.053, 4.363], [12.481, 6.407, 11.639], [1.336, 6.665, 8.851]]}}, "structure_relaxed_by_dft": {"cubic_cell_side_angstrom": 12.53, "positions_angstrom": {"Ir": [[11.454, 8.062, 1.368], [5.91, 9.859, 6.674], [1.964, 9.453, 3.899], [2.269, 9.44, 8.26], [6.731, 8.668, 1.281], [0.141, 11.926, 11.052], [10.704, 7.337, 5.497], [9.597, 9.3, 8.963], [2.26, 1.457, 11.063], [2.632, 6.395, 11.666]], "Ni": [[10.497, 12.478, 5.391], [6.054, 2.332, 0.553], [3.734, 7.817, 9.683], [3.56, 1.951, 3.809], [1.213, 2.204, 2.891], [10.797, 0.142, 0.57], [5.367, 1.984, 5.49], [12.072, 4.131, 3.538], [8.143, 3.501, 2.221], [1.845, 3.993, 7.65], [2.22, 6.075, 6.317], [6.344, 4.619, 0.643], [8.594, 4.088, 9.254], [12.056, 0.126, 2.928], [9.544, 5.558, 7.222], [5.892, 6.151, 4.808], [11.514, 3.946, 12.186], [7.003, 11.886, 10.527], [2.765, 5.603, 2.187]], "W": [[8.755, 7.171, 0.239], [6.961, 11.033, 2.612], [11.21, 7.322, 8.151], [6.13, 2.853, 7.894], [6.365, 3.622, 10.386], [9.368, 2.235, 4.226], [6.46, 8.068, 8.95]], "Zr": [[11.906, 9.94, 3.726], [0.504, 11.655, 6.153], [1.896, 12.139, 3.352], [1.585, 8.965, 10.895], [12.099, 1.947, 4.976], [0.371, 1.942, 8.146], [7.763, 10.884, 8.265], [4.388, 8.768, 11.984], [1.689, 8.016, 1.327], [4.932, 4.008, 2.942], [3.509, 2.511, 8.897], [7.596, 9.208, 11.123], [10.479, 12.488, 7.938], [7.231, 3.874, 5.26], [4.012, 10.058, 2.202], [4.73, 6.893, 1.567], [8.923, 6.635, 9.835], [3.921, 4.004, 12.246], [9.784, 2.907, 7.111], [12.339, 5.077, 6.431], [5.041, 12.022, 4.42], [6.017, 8.645, 4.052], [10.749, 8.799, 11.331], [8.011, 7.636, 6.326], [0.045, 6.775, 3.634], [6.184, 6.355, 11.319], [6.795, 5.483, 7.928], [8.789, 4.241, 12.047], [0.746, 1.253, 0.638], [2.291, 12.121, 8.963], [5.088, 1.129, 10.918], [4.294, 4.388, 6.27], [7.988, 10.628, 5.048], [2.836, 11.512, 12.102], [2.734, 1.31, 6.115], [10.508, 9.774, 6.432], [9.853, 4.992, 4.593], [3.277, 7.044, 4.255], [12.286, 10.202, 8.903], [4.799, 10.272, 9.437], [11.069, 1.861, 10.89], [1.271, 3.877, 10.617], [11.231, 4.557, 9.21], [0.842, 8.371, 6.287], [8.25, 1.029, 0.245], [5.324, 0.164, 7.667], [7.843, 0.855, 6.112], [4.071, 5.313, 9.32], [9.273, 8.262, 3.325], [5.938, 11.479, 0.216], [3.371, 10.462, 6.122], [9.601, 12.216, 3.02], [4.477, 7.584, 7.106], [8.109, 1.465, 9.51], [10.733, 2.533, 1.785], [7.433, 5.917, 2.552], [9.843, 11.615, 10.842], [9.179, 10.189, 0.949], [0.923, 4.433, 1.233], [3.971, 1.054, 1.482], [6.813, 1.458, 3.084], [10.409, 5.625, 1.723], [12.438, 10.697, 0.855], [1.985, 4.159, 4.313], [12.083, 6.334, 11.564], [1.324, 6.565, 8.845]]}}, "run_times": ["tight r²SCAN relaxation in our DFT code, 6 runs (98 to 102 atoms): 133 to 195 s each on 16 vCPUs (AMD EPYC, Intel Xeon).", "r²SCAN relaxations in our DFT code at a strain of each sign, 29 runs (98 to 102 atoms): 116 to 293 s each on 16 vCPUs (AMD EPYC, Intel Xeon)."]}